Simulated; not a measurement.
{"formula": "La2Pt3Al5", "space_group": "Cmc2_1", "property": "Bader charges", "method": {"name": "r²SCAN, with Bader's analysis of the density", "program": "our DFT code", "known_error": "In our tests on over 100 crystals, our DFT code's and VASP's mean charges of an element differed by 0.01 e in the median, and by about 0.3 e at most, in perchlorates, where our DFT code's match a calculation with all the electrons."}, "notes": ["Sites are numbered by element in the order of the structure's list, and are given only where an element's atoms differ by 0.05 e or more.", "A Bader charge is not an oxidation state: in a salt it's usually smaller, and in an alloy it also counts how the atoms share the space.", "Our own script averages the atoms' charges, and gives any maximum of the density on a bond between two like atoms of a non-metal or metalloid to those atoms.", "Electrons between the atoms, as in an electride, count as an atom's unless the density has a maximum there.", "The values leave out spin–orbit coupling."], "caution": "The crystal's structure or ground state is in some doubt; see the notes after the results.", "structure": {"cell": {"a": 4.373, "b": 25.729, "c": 6.89}, "sites": [["La", "4a", 0, 0.0196, 0], ["La", "4a", 0, 0.3238, 0.0365], ["Pt", "4a", 0, 0.1089, 0.7478], ["Pt", "4a", 0, 0.2735, 0.5545], ["Pt", "4a", 0, 0.4443, 0.7861], ["Al", "4a", 0, 0.1029, 0.3595], ["Al", "4a", 0, 0.2066, 0.8584], ["Al", "4a", 0, 0.2125, 0.2493], ["Al", "4a", 0, 0.3717, 0.5097], ["Al", "4a", 0, 0.4414, 0.164]], "relaxed_in": "r²SCAN", "starting_structure": "a calculated one from the Alexandria database"}, "values": {"mean_charges_e": {"La": 1.4, "Pt": -3.24, "Al": 1.38}, "charges_of_unlike_sites_e": {"La1": 1.43, "La2": 1.38, "Pt1": -2.98, "Pt2": -3.8, "Pt3": -2.94, "Al1": 1.16, "Al2": 1.69, "Al3": 1.26, "Al4": 1.52, "Al5": 1.27}, "mean_basin_volumes_Å3": {"La": 20.6, "Pt": 33.6, "Al": 10.4}}, "ground_state": {"method": "r²SCAN", "program": "our DFT code", "energy_above_hull_meV_per_atom": 76, "magnetic_order": "none"}, "notes_on_the_results": {"notes": ["The remaining notes are on the crystal's structure and ground state.", "Another structure of this formula, one built by analogy with a form of La₂Zn₃Al₅, in space group Ibam, lies 59 meV per atom below the crystal."]}, "run_times": {"this_property": ["Our DFT code, r²SCAN single point with Bader charges (20 atoms, 288 k-points): 66 s on 16 vCPUs (Intel Xeon)."]}}